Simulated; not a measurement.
{"material": "amorphous SiO₂/largely crystalline HfO₂ with an oxide layer of 75% Li and 25% Na", "family": "dipole layers between amorphous silica and largely crystalline hafnia", "design": {"dopant": "Li", "codopant": "Na", "share": 25}, "added_cations_1e14_per_cm2": {"Li": 5.44, "Na": 1.81}, "method": "Learned potentials made this structure. NEP89 quenched the two films, and PET-MAD relaxed them, and then, with every mass set to 25 u, melted the middle of the stack at 5000 K, held it at 3200 K for 4.5 ps, cooled it to 1400 K in 9 ps and then to 100 K, and relaxed it. r²SCAN at 500 eV (PAW, Γ point, dipole correction) then relaxed it for up to 12 steps, towards 0.12 eV/Å. Atoms tagged 0 stayed where the potentials put them, and those tagged 2 moved as one body. The undoped stacks' and crystalline oxides' values were calculated beforehand in the DFT code, with the same PAW files. A threshold shift is the vacuum step of a blank, which is the same stack with a layer of HfO₂, less this stack's.", "check_against_measurements": "This method missed its check: for six elements, differences between mean shifts were 0.32 V off, where 0.25 was allowed and predicting no change gives 0.44. That supports a large change's direction, and not its size. The other quantities are unchecked. No measured shift was compared for Li. No measured shift was compared for Na.", "limits": "There is no silicon channel, gate metal or fixed charge, and the layer was put at the interface by hand. The potentials have no explicit long-range electrostatics. PET-MAD's energies favour large dipoles more than r²SCAN's do, so it probably exaggerates differences between layers. The slab's free faces can set its gap. The melt's height is fixed by an assumed volume for each oxide, which the added thickness mostly repeats.", "note": "This is one small glass. Its step scatters from glass to glass by 0.6 to 1.2 V, depending on the layer, so only the mean of many is a prediction. A state's shares are as the DFT code divides it among the atoms, and another division would give other shares.", "zero_of_the_shifts": "The blank only adds HfO₂ to HfO₂, which should shift nothing, yet its vacuum step lies 0.26 ± 0.05 V from that of the stack with no layer, for an unknown cause. So the zero of these shifts is unsure by about that much, and those from the blank were mostly more negative than the measured ones.", "threshold_shift_of_all_cells_V": {"mean": -1.028, "standard_error": 0.078, "cells": 127, "mean_from_the_stack_with_no_layer": -0.762}, "r2SCAN": {"vacuum_step_hafnia_less_silica_eV": -0.285, "slab_gap_eV": 4.201, "highest_filled_state_shares": {"Si": 0.01, "O": 0.93, "Hf": 0.05, "Li": 0.0, "Na": 0.0}, "lowest_empty_state_shares": {"Si": 0.16, "O": 0.64, "Hf": 0.09, "Li": 0.07, "Na": 0.03}, "threshold_shift_V": -1.494, "largest_force_left_eV_per_angstrom": 0.067, "dopants": {"Li": {"effective_coordination_number": 2.79, "oxygen_bond_angstrom": 1.919, "share_of_its_oxygens_on_Si": 0.5, "share_of_its_oxygens_on_Hf": 0.64}, "Na": {"effective_coordination_number": 4.18, "oxygen_bond_angstrom": 2.32, "share_of_its_oxygens_on_Si": 0.5, "share_of_its_oxygens_on_Hf": 0.88}}, "Si_O_Si_bridges": 42, "oxygens_on_one_Si": 12, "O_O_bonds": 0}, "structure_from_the_learned_potentials": {"cell_angstrom": [10.5, 10.5, 28.0], "elements": "Si O O Si O O O O O O O O O O Si O O O O Si O Si O Si O O O Si O O Si O Si Si O O O O O Si O O Si Si Si Si Si O O O O O O Si Si O O O Si Si Si Si O O O O O O Si Si O O O O O Hf O O Hf Hf O O O Hf Hf O Hf O Hf O O Hf O O O O O O O O O O Hf Hf O Hf O Hf Hf Hf O O Hf O O O O O O O O Hf O O O O O O Hf O O Hf O Hf Hf O Hf O Hf Hf Hf O O O Li O Na Li Li Li O Li O Li Na O", "tags": "011000001100101101111111010100100110011011101011111001101100001100000110122221121212221222111222221221211121111121112211121121211222111122212122111111111111", "positions_angstrom": [[5.218, 5.362, 8.246], [1.678, 6.474, 12.011], [10.391, 3.921, 9.766], [4.324, 3.213, 6.357], [1.137, 1.319, 6.172], [6.629, 0.207, 6.375], [0.399, 10.289, 8.327], [4.559, 6.758, 7.687], [1.341, 6.043, 9.3], [4.16, 1.587, 11.981], [2.836, 3.386, 5.715], [2.194, 7.564, 6.903], [0.806, 8.428, 10.351], [7.838, 1.337, 8.492], [0.885, 2.687, 9.462], [9.788, 6.287, 10.476], [4.456, 1.588, 6.486], [9.008, 9.658, 9.712], [6.266, 0.589, 12.987], [1.999, 6.323, 15.536], [5.328, 5.526, 9.822], [4.147, 10.052, 9.612], [3.88, 9.802, 13.388], [8.745, 2.279, 15.043], [0.028, 6.51, 5.754], [8.323, 9.444, 12.577], [10.154, 7.907, 7.908], [0.893, 6.844, 10.686], [5.563, 3.87, 5.481], [4.366, 4.037, 7.779], [2.628, 1.403, 11.355], [4.326, 9.26, 6.534], [7.028, 4.199, 6.182], [10.323, 5.385, 9.179], [5.311, 7.536, 16.886], [3.38, 8.829, 8.899], [7.637, 2.713, 6.391], [5.009, 9.77, 10.976], [2.895, 0.471, 10.054], [1.472, 2.885, 6.451], [1.827, 4.225, 13.448], [1.336, 9.448, 14.509], [4.842, 0.109, 12.36], [0.607, 7.782, 6.584], [2.65, 5.45, 12.916], [0.201, 0.11, 6.705], [7.894, 0.473, 12.603], [6.495, 4.327, 11.849], [0.51, 6.786, 15.171], [7.534, 3.351, 15.078], [5.966, 6.946, 11.99], [1.792, 2.91, 8.043], [9.182, 0.542, 6.394], [5.477, 5.484, 11.448], [8.794, 0.801, 9.727], [9.522, 5.233, 7.804], [8.673, 1.346, 13.711], [1.943, 2.694, 10.699], [10.381, 8.952, 9.14], [7.81, 1.194, 6.89], [5.103, 0.162, 6.927], [3.623, 8.076, 7.473], [10.245, 1.55, 9.729], [8.045, 1.158, 11.13], [5.194, 0.178, 8.535], [0.514, 9.245, 5.87], [6.644, 5.122, 7.478], [0.252, 3.848, 5.978], [9.777, 5.136, 6.217], [2.4, 0.01, 13.941], [3.099, 6.304, 14.308], [8.309, 4.967, 5.495], [0.176, 10.018, 18.921], [5.475, 8.567, 20.695], [5.476, 5.848, 20.51], [1.978, 7.102, 22.092], [1.978, 5.849, 20.51], [5.361, 2.215, 16.758], [9.07, 5.985, 18.443], [5.473, 1.847, 22.084], [7.201, 9.826, 18.735], [3.723, 0.554, 22.448], [1.835, 9.991, 16.973], [7.224, 9.685, 20.98], [0.226, 4.44, 20.998], [1.972, 3.322, 20.702], [0.555, 8.683, 16.304], [7.222, 2.994, 22.518], [8.972, 1.847, 22.086], [8.975, 3.325, 20.705], [3.778, 2.007, 18.707], [3.784, 3.386, 17.292], [10.457, 1.944, 18.317], [7.224, 8.249, 22.514], [1.968, 0.598, 20.497], [8.979, 5.853, 20.516], [8.972, 0.6, 20.497], [1.977, 8.569, 20.694], [7.482, 7.132, 18.05], [0.223, 2.994, 22.519], [5.473, 0.596, 20.496], [5.49, 4.722, 16.899], [3.725, 4.437, 20.99], [1.95, 0.778, 18.404], [0.375, 4.721, 18.822], [5.479, 6.176, 18.352], [3.727, 8.25, 22.513], [2.073, 6.259, 18.451], [7.117, 3.322, 17.217], [0.281, 3.466, 17.142], [5.626, 10.154, 16.647], [3.734, 7.179, 18.868], [5.476, 7.101, 22.093], [8.962, 4.572, 16.998], [7.213, 1.894, 18.616], [3.633, 4.707, 18.793], [7.222, 0.552, 22.453], [3.728, 5.806, 22.465], [2.944, 1.229, 14.806], [9.101, 9.371, 16.717], [3.734, 10.042, 18.865], [3.726, 9.685, 20.976], [7.203, 4.703, 18.869], [3.993, 5.169, 12.071], [7.226, 5.806, 22.47], [10.252, 2.933, 15.16], [8.976, 8.572, 20.702], [2.036, 4.991, 16.565], [8.957, 0.47, 18.288], [5.476, 3.321, 20.699], [0.233, 5.806, 22.474], [1.972, 1.847, 22.085], [2.022, 2.451, 16.999], [5.44, 0.743, 18.372], [6.988, 8.71, 16.788], [2.448, 7.463, 16.61], [0.227, 9.687, 20.978], [0.22, 0.552, 22.454], [8.978, 7.104, 22.099], [7.5, 7.684, 13.011], [7.225, 4.439, 20.996], [8.482, 1.58, 16.499], [3.723, 2.995, 22.514], [0.23, 8.25, 22.512], [4.698, 0.847, 15.465], [8.558, 6.14, 13.156], [10.266, 5.014, 13.931], [3.757, 8.625, 17.575], [4.757, 7.52, 15.087], [5.729, 2.806, 12.428], [6.904, 7.91, 14.862], [1.645, 2.606, 14.358], [1.771, 0.699, 12.528], [8.23, 4.985, 11.732], [7.353, 5.521, 15.078], [0.192, 7.184, 17.978]]}, "structure_after_r2SCAN": {"cell_angstrom": [10.5, 10.5, 28.0], "elements": "Si O O Si O O O O O O O O O O Si O O O O Si O Si O Si O O O Si O O Si O Si Si O O O O O Si O O Si Si Si Si Si O O O O O O Si Si O O O Si Si Si Si O O O O O O Si Si O O O O O Hf O O Hf Hf O O O Hf Hf O Hf O Hf O O Hf O O O O O O O O O O Hf Hf O Hf O Hf Hf Hf O O Hf O O O O O O O O Hf O O O O O O Hf O O Hf O Hf Hf O Hf O Hf Hf Hf O O O Li O Na Li Li Li O Li O Li Na O", "tags": "011000001100101101111111010100100110011011101011111001101100001100000110122221121212221222111222221221211121111121112211121121211222111122212122111111111111", "positions_angstrom": [[5.218, 5.362, 8.246], [1.663, 6.526, 11.989], [10.397, 3.933, 9.767], [4.324, 3.213, 6.357], [1.137, 1.319, 6.172], [6.629, 0.207, 6.375], [0.399, 10.289, 8.327], [4.559, 6.758, 7.687], [1.346, 6.049, 9.284], [4.183, 1.586, 11.96], [2.836, 3.386, 5.715], [2.194, 7.564, 6.903], [0.832, 8.456, 10.333], [7.838, 1.337, 8.492], [0.892, 2.703, 9.467], [9.794, 6.331, 10.448], [4.456, 1.588, 6.486], [9.005, 9.66, 9.693], [6.289, 0.515, 12.946], [2.006, 6.574, 15.458], [5.353, 5.492, 9.811], [4.139, 10.063, 9.599], [3.876, 9.834, 13.428], [8.746, 2.403, 14.89], [0.028, 6.51, 5.754], [8.413, 9.442, 12.515], [10.154, 7.907, 7.908], [0.898, 6.874, 10.656], [5.563, 3.87, 5.481], [4.366, 4.037, 7.779], [2.659, 1.426, 11.301], [4.326, 9.26, 6.534], [7.028, 4.199, 6.182], [10.325, 5.4, 9.179], [5.193, 7.612, 16.754], [3.38, 8.829, 8.899], [7.637, 2.713, 6.391], [4.949, 9.753, 10.978], [2.927, 0.558, 9.958], [1.472, 2.885, 6.451], [1.955, 4.384, 13.541], [1.256, 9.516, 14.4], [4.833, 0.097, 12.362], [0.607, 7.782, 6.584], [2.699, 5.62, 12.934], [0.201, 0.11, 6.705], [7.92, 0.445, 12.575], [6.446, 4.348, 11.906], [0.5, 6.956, 15.071], [7.383, 3.267, 14.928], [6.045, 7.002, 11.871], [1.792, 2.91, 8.043], [9.182, 0.542, 6.394], [5.496, 5.535, 11.434], [8.803, 0.805, 9.72], [9.522, 5.233, 7.804], [8.676, 1.297, 13.71], [1.954, 2.735, 10.698], [10.381, 8.952, 9.14], [7.81, 1.194, 6.89], [5.103, 0.162, 6.927], [3.623, 8.076, 7.473], [10.252, 1.564, 9.713], [8.062, 1.171, 11.121], [5.194, 0.178, 8.535], [0.514, 9.245, 5.87], [6.644, 5.122, 7.478], [0.252, 3.848, 5.978], [9.777, 5.136, 6.217], [2.339, 0.065, 13.871], [3.115, 6.613, 14.229], [8.309, 4.967, 5.495], [0.042, 9.917, 18.717], [5.351, 8.542, 20.52], [5.352, 5.823, 20.336], [1.854, 7.078, 21.918], [1.853, 5.824, 20.336], [5.218, 2.298, 16.6], [8.973, 6.026, 18.274], [5.349, 1.822, 21.909], [7.088, 9.84, 18.588], [3.599, 0.529, 22.274], [1.635, 10.286, 16.754], [7.1, 9.66, 20.806], [0.101, 4.415, 20.823], [1.848, 3.297, 20.527], [0.447, 8.838, 16.239], [7.097, 2.97, 22.343], [8.848, 1.822, 21.912], [8.85, 3.301, 20.531], [3.618, 2.058, 18.469], [3.629, 3.51, 17.082], [10.419, 1.916, 18.412], [7.1, 8.224, 22.34], [1.844, 0.574, 20.322], [8.855, 5.828, 20.342], [8.847, 0.575, 20.323], [1.853, 8.544, 20.519], [7.367, 7.155, 17.913], [0.098, 2.969, 22.345], [5.349, 0.571, 20.322], [5.381, 4.802, 16.699], [3.6, 4.412, 20.816], [1.85, 0.918, 18.271], [0.219, 4.702, 18.616], [5.374, 6.212, 18.195], [3.602, 8.226, 22.338], [1.969, 6.312, 18.311], [6.968, 3.386, 17.068], [-0.049, 3.336, 17.063], [5.566, 10.235, 16.468], [3.639, 7.19, 18.744], [5.351, 7.076, 21.918], [8.778, 4.66, 16.804], [7.109, 1.891, 18.37], [3.543, 4.717, 18.65], [7.097, 0.528, 22.279], [3.604, 5.781, 22.291], [2.874, 1.337, 14.668], [8.94, 9.496, 16.552], [3.623, 10.071, 18.682], [3.602, 9.661, 20.802], [7.056, 4.701, 18.704], [4.007, 5.334, 12.055], [7.102, 5.781, 22.296], [10.181, 3.163, 14.889], [8.852, 8.547, 20.528], [2.177, 5.242, 16.432], [8.88, 0.461, 18.168], [5.351, 3.296, 20.524], [0.109, 5.782, 22.299], [1.847, 1.822, 21.91], [1.803, 2.656, 16.806], [5.296, 0.786, 18.195], [6.884, 8.754, 16.675], [2.317, 7.733, 16.568], [0.102, 9.662, 20.804], [0.096, 0.528, 22.279], [8.854, 7.079, 21.924], [7.548, 7.702, 12.947], [7.1, 4.415, 20.821], [8.8, 1.883, 16.471], [3.598, 2.97, 22.34], [0.106, 8.225, 22.338], [4.61, 0.936, 15.347], [8.535, 6.124, 13.146], [10.344, 5.197, 13.892], [3.71, 8.627, 17.503], [4.667, 7.825, 14.912], [5.696, 2.836, 12.533], [6.829, 7.965, 14.731], [1.628, 2.791, 14.46], [1.786, 0.637, 12.388], [8.2, 4.891, 11.833], [7.106, 5.49, 14.916], [0.064, 7.213, 17.847]]}, "run_times": ["melt and quench of 2 cells with the learned potential PET-MAD, 64 runs (156 atoms): 2,222 to 4,991 s each on 4 vCPUs (AMD EPYC, Intel Xeon).", "r²SCAN relaxation, 127 runs (156 atoms): 95 to 758 s each on 16 vCPUs (AMD EPYC, Intel Xeon).", "HSE06 single point, 4 runs (156 atoms): 324 to 595 s each on 16 vCPUs (AMD EPYC, Intel Xeon)."]}